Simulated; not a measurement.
{"formula": "BaAuH2", "space_group": "P2_1/c", "property": "relaxed structure and formation energy", "method": {"name": "r²SCAN", "program": "dft", "known_error": "On compounds other than oxides and halides in our tests, it missed measured formation enthalpies by 0.06 eV per atom and volumes by 1.6% on average. Its competing phases and elements may have used any of our builds. Put on one zero, their energies agreed within 0.13 meV per atom in nine of ten, but about one magnetic run in fifty ended in another state."}, "notes": ["A learned potential took the relaxation's first steps, and DFT finished it. No distortion of lower symmetry was looked for, except any that an order of spins or orbitals brings, so the crystal may be unstable against one.", "The values with spin–orbit coupling rest on a further run, with no atom moved. All the others leave it out.", "The hull is built from a list of measured and predicted phases of these elements, in the same method. Most of those were relaxed by a learned potential and then loosely by DFT, which in a few left the potential's cell as it was.", "In our tests the cohesive energies of 22 transition metals missed by 0.4 eV per atom on average, and a compound carries its elements' errors in proportion.", "The formation energy leaves out zero-point energy, which matters with so much hydrogen.", "A label such as H1 counts that element's sites, in the structure's order.", "The formation energy is relative to bcc Ba, fcc Au and H₂ molecules.", "Our list of phases has no other structure of this formula, so none was compared.", "The gap in r²SCAN is typically 20 to 30% too narrow, by our tests."], "structure": {"cell": {"a": 4.93, "b": 7.187, "c": 8.388, "beta": 91.94}, "sites": [["Ba", "4e", 0.2342, 0.1369, 0.1636], ["Au", "4e", 0.3044, 0.6094, 0.045], ["H", "4e", 0.0749, 0.7332, 0.5996], ["H", "4e", 0.2817, 0.036, 0.8407]], "relaxed_in": "r²SCAN", "before_relaxation": {"source": "a calculated one from the Alexandria database", "space_group": "P2_1/c", "cell": {"a": 4.97, "b": 7.17, "c": 8.405, "beta": 91.62}, "sites": [["Ba", "4e", 0.2347, 0.1351, 0.1636], ["Au", "4e", 0.3007, 0.6086, 0.0459], ["H", "4e", 0.0672, 0.7322, 0.5993], ["H", "4e", 0.2815, 0.0358, 0.8386]]}}, "values": {"formation_energy_eV_per_atom": -0.536, "energy_above_hull_meV_per_atom": 15, "cohesive_energy_eV_per_atom": 3.07, "band_gap_eV": 1.33, "gap_is_direct": false, "least_direct_gap_eV": 1.89, "density_g_per_cm3": 7.52, "volume_Å3_per_atom": 18.56, "magnetic_order": "none", "formation_energy_with_spin_orbit_eV_per_atom": -0.535, "band_gap_with_spin_orbit_eV": 1.34, "least_direct_gap_with_spin_orbit_eV": 1.82, "dimensions_of_bonding": 3, "is_polar": false, "nearest_neighbours_Å": {"Au–H": 1.67, "H–H": 2.33, "Ba–H": 2.69}, "neighbours": {"Ba": "7 H at 2.69 to 2.83 Å", "Au": "1 H at 1.67 Å and 1 Au at 2.62 Å", "H1": "1 Au at 1.67 Å and 3 Ba (1 at 2.71, 1 at 2.73 and 1 at 2.82 Å)", "H2": "1 H at 2.33 Å and 4 Ba at 2.69 to 2.83 Å"}, "shortest_distances_of_other_pairs_Å": {"Ba–Au": 3.29}, "lowest_mixture_of_other_formulas": [{"formula": "BaAu2H", "space_group": "P-6m2", "share_of_atoms": 0.5, "formation_energy_eV_per_atom": -0.625, "structure_is_from": "our own calculations"}, {"formula": "BaH2", "space_group": "Pnma", "share_of_atoms": 0.375, "formation_energy_eV_per_atom": -0.637, "structure_is_from": "the Materials Project"}, {"formula": "H2", "share_of_atoms": 0.125}], "energy_above_that_mixture_meV_per_atom": 15}, "notes_on_the_results": {"notes": ["Through its 7 H, Ba shares a face with 1 Ba, edges with 5 Ba, and corners with 4 Ba. That count leaves out Au.", "No moments survive from a start with parallel spins.", "The band gap is indirect, from Γ to a point near k = (0.46, 0.37, −0.28). The least direct gap lies at the zone-boundary point k = (0.5, 0.5, −0.5). Here k is in the reciprocal axes of the conventional cell."]}, "run_times": {"relaxation_and_ground_state": ["The learned potential PET-MAD, first guess at the structure, which DFT may not use (16 atoms): 17 s on 4 vCPUs (AMD EPYC).", "r²SCAN single point, 2 runs (16 atoms): 12 s (24 k-points) and 23 s (32 k-points, spin-polarised) on 4 vCPUs (Intel Xeon).", "r²SCAN single point (16 atoms, 144 k-points): 23 s on 16 vCPUs (Intel Xeon).", "r²SCAN relaxation (16 atoms, 32 k-points, 6 steps): 15 s on 16 vCPUs (Intel Xeon).", "r²SCAN single point with band energies (16 atoms, 32 k-points, bands at 97 k-points): 10 s on 16 vCPUs (Intel Xeon).", "r²SCAN single point with band energies, 4 runs (16 atoms, 32 k-points): from 18 s (bands at 22 k-points) to 24 s (bands at 30 k-points) on 4 vCPUs (Intel Xeon), summing to 84 s.", "r²SCAN+SOC single point with band energies (16 atoms, 24 k-points, bands at 13 k-points): 10 s on 16 vCPUs (Intel Xeon).", "Together these used 25 vCPU-minutes."]}}